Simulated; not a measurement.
{"subject": "GaN with O on 2.78% of the N sites (1.2×10²¹ cm⁻³)", "series": ["Dopants on 2.78% of the N sites of GaN (1.2×10²¹ cm⁻³)", "O on N in GaN"], "host": {"name": "GaN", "space_group": "P6_3mc", "conventional_vectors_ang": {"a": [1.592, 2.757, 0.0], "b": [1.592, -2.757, 0.0], "c": [0.0, 0.0, -5.184]}, "about": "Its lattice was relaxed beforehand in our DFT code, with r²SCAN.", "conduction_edge_at": "Γ", "valence_edge_at": "Γ"}, "cell": {"about": "One neutral dopant in a periodic cell with the undoped lattice, so the dopants form an ordered array, all of them substitutional, with no pairs, clusters or compensating defects. It doesn't show whether so much can be dissolved, or how much of it would be active in a real sample. In particular, one neutral dopant can't form a negative DX centre by taking another's electron.", "formula": "Ga36N35O", "nearest_dopants_apart_ang": 9.6, "vectors_ang": [[4.776, -8.272, 0.0], [-4.776, -8.272, 0.0], [0.0, 0.0, -10.369]]}, "structure": {"method": "r²SCAN in VASP 6.6.1 (our patched build), on a k-mesh of 3×3×3, through Γ, with our own optimiser. PBEsol first relaxed 6 starts with no symmetry in a cell of 72 atoms: the dopant on its site, with its neighbours moved out or in, with a bond broken in either of two ways, and shaken. r²SCAN then relaxed the lowest few there, each with the symmetry that it nearly had, and the best once more with no symmetry and a bond stretched. A form with less symmetry is taken only if it's lower by about 0.03 eV. In r²SCAN, a dopant whose valence differs from the replaced atom's began with a moment, and unless one is given lost it, or was lower without it. A hybrid's own relaxation, which wasn't run, might trap a carrier that this leaves free.", "site": "N site, beside 4 Ga", "point_group": "3m", "keeps_the_site's_symmetry": true, "dopant's_move_ang": 0.01, "bonds_ang": ["Ga 2.017", "Ga 2.017", "Ga 2.017", "Ga 2.026"], "the_replaced_atom's_bonds_ang": ["Ga 1.946", "Ga 1.946", "Ga 1.946", "Ga 1.954"], "atoms_near_the_dopant_ang": ["O 0.000 0.000 0.000", "Ga 0.000 1.903 0.669", "Ga -1.648 -0.952 0.669", "Ga 1.648 -0.952 0.669", "Ga 0.000 0.000 -2.026", "N 0.000 1.840 -2.579", "N -1.594 -0.920 -2.579", "N 1.594 -0.920 -2.579", "N -1.584 -2.755 0.001", "N 1.594 2.750 0.001", "N 1.584 -2.755 0.001", "N 3.178 0.005 0.001", "N -1.594 2.750 0.001", "N -3.178 0.005 0.001", "N 0.000 1.833 2.599", "N -1.587 -0.916 2.599", "N 1.587 -0.916 2.599", "Ga 0.000 0.000 3.248", "Ga 0.000 -3.682 0.652", "Ga -1.591 -2.764 -1.954", "Ga 1.599 2.760 -1.954", "Ga 1.591 -2.764 -1.954", "Ga 3.189 1.841 0.652", "Ga 3.189 0.005 -1.954", "Ga -1.598 2.760 -1.954", "Ga -3.189 1.841 0.652", "Ga -3.189 0.005 -1.954"]}, "lattice_strain": {"method": "r²SCAN in VASP 6.6.1 (our patched build): the doped cell's stress, less the undoped cell's and corrected for the plane waves' cutoff and the forces left on its atoms, over the host's stiffness. This is the strain that would free the cell, to first order, averaged over the dopant's orientations. It includes the free carriers' own effect. The bands below are at the undoped lattice, and the gap's further change is the undoped host's under this strain, in r²SCAN.", "known_error": "Against measured lattices, for 17 dopants in Si, Ge, diamond, GaAs, GaSb and two oxides, the median error in the strain over the dopants' density was 0.25 Å³, or 9%, with every sign right, which passed our check. In those oxides, Nb's in SrTiO₃ was 1% too large, and Sn's in In₂O₃ 37% too small. It has no layered host.", "mean_linear_strain_percent": 0.207, "by_axis_percent": {"across c": 0.176, "along c": 0.268}, "linear_strain_over_the_dopants'_density_ang3": 1.69, "gap's_further_change_eV": -0.046}, "bands": {"method": "Each method is a self-consistent run in VASP 6.6.1 (our patched build) on the structure above, with a Gaussian smearing of 0.08 eV and no spin–orbit coupling. Our own script unfolds its orbitals by projecting them on the host's Bloch states. A doped cell's band edge is where most of the weight of the host's edge state has gone, so the dopant's own states may lie in the gap beyond it. Where the dopant splits degenerate states, an edge or valley is the mean of those that fold onto one k-point of the cell. Changes are from the same cell with no dopant, and an edge's own shift is against the mean potential at the cores of the host's atoms beyond the dopant's neighbours. A share on an atom is that of the weight within all the atoms' spheres. Carriers count as free where over half of their orbital (or 35%, if that gives a whole number of them) lies on the host's few states nearest the edge, or nearly all on its nearest dozen, and the edge itself holds some. Two filled orbitals that share one such state evenly count as one. The plane waves reach 430 eV, with the PAW files Ga_d_GW, N_GW and O_GW. The undoped host's Fermi surface for that many carriers comes from fine k-meshes of its primitive cell, in the same method, at 0 K, and gives the rigid bands' values. The unfolded band's shift and slope at one pair of k-points then give the values with the dopant, and those with the same carriers in a uniform background in its place. Those points lie away from the array's Bragg planes, on HSE06's surface for the nearest of 0.5, 1, 2 or 3 carriers in the cell. An ordered array also slows an orbital just by mixing in the host's states that it folds nearby, as a random alloy wouldn't. So the slope is divided by that which the same mixture of up to 14 of the nearest would have in the rigid bands. The Fermi level and the edges keep the array's repulsion between those states, except among nearly level ones, whose mean is taken. The optical mass is ne²/ε₀ωp², with ωp unscreened, so a measured plasma edge lies lower by about √ε∞. It has no enhancement by phonons. None of these functionals has the carriers' dynamical screening, which narrows a real doped crystal's gap, and only the hybrid has part of their exchange. The absorption edge is the lowest vertical transition that the carriers don't block, whether or not it's allowed, with no excitons or band tails. The band that holds no carriers is taken to shift as its edge does. The array folds host states near the conduction edge onto each other, and the dopant's self-consistent potential mixes them. The scattering potential is the root-mean-square matrix element between those that first become nearly level, about 1.21 eV from the edge and 0.61 Å⁻¹ apart, times the cell's volume. Where a second band is nearly level at the same wavevector, the mean includes the element with it too, which may be zero by symmetry. In the Born approximation the rate of scattering between them goes as its square. It isn't a mobility, and says nothing of scattering between other states. It's left out where the dopant mixes them strongly with further levels.", "known_error": "The masses missed our check against measured plasma energies: for 10 pairs of host and dopant, HSE06's median error was 32%, and the meta-GGAs' 19 to 34%. In HSE06, Mo in In₂O₃ got no mass, and counts as a miss. P in Ge was within 1%, Sn in In₂O₃ about 10% too light, C in GaAs 45% too heavy, and Nb in SrTiO₃ 65% too light. Two labs' masses for Al in ZnO themselves differ by a factor of 1.8. The rise of the absorption edge, or of the Fermi level over the valence edge, missed our check: for 10 donors in oxides and GaN, HSE06's was always above the measured one, by a median of 0.24 eV, or 82%, and the meta-GGAs' by 0.23 to 0.29 eV. It had the right order in 39 of the 41 pairs of one lab's samples that differ by over 0.05 eV. The gap's narrowing by carriers missed our check: for Si in β-Ga₂O₃ and Zn in GaAs, HSE06 gave only about 12% of that inferred from measurements, and the meta-GGAs about 5%. In our tests on F in ZnO and Al in Si, a cutoff of 620 eV with finer grids moved the meta-GGAs' change of gap, Fermi level and mass by at most 1%. For Al in 54 atoms of Si, a finer k-mesh moved HSE06's by 3%, 1% and under 1%. The array's shape matters. For 147 dopants in two shapes of cell, scaled to one concentration, r²SCAN's change of gap differed by a median of 0.012 eV (28% of it), and for one in ten by over 0.04 eV, or more than its own size. Between two shapes of cell, for 120 donors and acceptors in r²SCAN, the dopant's effect on the Fermi level differed by a median of 0.006 eV (2% of its depth), and for one in ten by over 0.04 eV (9%). Its effect on the mass differed by under 4% of the mass for nine in ten.", "HSE06, a screened hybrid": {"k_mesh": "2×2×2, shifted off Γ", "spin": "It was run without spin.", "outcome": "Each dopant gives 1 free electron to the host's conduction band, or 1.2×10²¹ cm⁻³.", "undoped_gap_eV": 3.199, "gap_change_eV": -0.239, "conduction_edge": {"shift_eV": -0.295, "weight_kept_percent": 96, "on_the_dopant_percent": 2.6}, "valence_edge": {"shift_eV": -0.056, "weight_kept_percent": 96, "on_the_dopant_percent": 0.5}, "free_electrons": {"with_the_dopant": {"fermi_level_above_the_conduction_edge_eV": 1.312, "fermi_level_above_the_valence_edge_eV": 4.272, "absorption_edge's_rise_eV": 1.269, "optical_mass_in_electron_masses": 0.44, "unscreened_plasma_energy_eV": 1.96}, "undoped_in_a_uniform_background": {"gap_change_eV": -0.132, "fermi_level_above_the_conduction_edge_eV": 1.37, "absorption_edge's_rise_eV": 1.433, "optical_mass_in_electron_masses": 0.436, "unscreened_plasma_energy_eV": 1.97}, "undoped_with_rigid_bands": {"fermi_level_above_the_conduction_edge_eV": 1.329, "absorption_edge's_rise_eV": 1.524, "optical_mass_in_electron_masses": 0.446, "optical_mass_by_axis": {"across c": 0.464, "along c": 0.412}, "unscreened_plasma_energy_eV": 1.94, "states_at_the_fermi_level_per_eV_cm3": 2e+21}}, "band_at_the_fermi_surface": {"slope_over_the_undoped_band's": 1.01, "with_only_the_seven_nearest_put_down_to_the_array": 0.99, "with_the_array's_own_slowing": 0.92, "weight_kept_percent": 85, "on_the_dopant_percent": 4.5, "mostly_in_its_shell": "s", "on_the_replaced_atom_when_undoped_percent": 1.8}, "scattering_potential_for_electrons_eV_ang3": 150.0}, "r²SCAN, a meta-GGA": {"k_mesh": "4×4×4, shifted off Γ", "spin": "It was run without spin.", "outcome": "Each dopant gives 1 free electron to the host's conduction band, or 1.2×10²¹ cm⁻³.", "undoped_gap_eV": 2.327, "gap_change_eV": -0.132, "conduction_edge": {"shift_eV": -0.186, "weight_kept_percent": 97, "on_the_dopant_percent": 2.3}, "valence_edge": {"shift_eV": -0.054, "weight_kept_percent": 96, "on_the_dopant_percent": 0.4}, "free_electrons": {"with_the_dopant": {"fermi_level_above_the_conduction_edge_eV": 1.297, "fermi_level_above_the_valence_edge_eV": 3.492, "absorption_edge's_rise_eV": 1.351, "optical_mass_in_electron_masses": 0.468, "unscreened_plasma_energy_eV": 1.9}, "undoped_in_a_uniform_background": {"gap_change_eV": -0.023, "fermi_level_above_the_conduction_edge_eV": 1.343, "absorption_edge's_rise_eV": 1.506, "optical_mass_in_electron_masses": 0.462, "unscreened_plasma_energy_eV": 1.91}, "undoped_with_rigid_bands": {"fermi_level_above_the_conduction_edge_eV": 1.338, "absorption_edge's_rise_eV": 1.524, "optical_mass_in_electron_masses": 0.462, "optical_mass_by_axis": {"across c": 0.482, "along c": 0.428}, "unscreened_plasma_energy_eV": 1.91, "states_at_the_fermi_level_per_eV_cm3": 2e+21}, "rigid_bands'_change_with_spin_orbit_coupling": {"fermi_level's_depth_eV": 0.0, "optical_mass_percent": 0}}, "band_at_the_fermi_surface": {"slope_over_the_undoped_band's": 0.99, "with_only_the_seven_nearest_put_down_to_the_array": 0.97, "with_the_array's_own_slowing": 0.91, "weight_kept_percent": 87, "on_the_dopant_percent": 4.0, "mostly_in_its_shell": "s", "on_the_replaced_atom_when_undoped_percent": 1.8}, "scattering_potential_for_electrons_eV_ang3": 120.0}, "TASK, a meta-GGA made for band gaps": {"k_mesh": "4×4×4, shifted off Γ", "spin": "It was run without spin.", "outcome": "Each dopant gives 1 free electron to the host's conduction band, or 1.2×10²¹ cm⁻³.", "undoped_gap_eV": 2.987, "gap_change_eV": -0.151, "conduction_edge": {"shift_eV": -0.207, "weight_kept_percent": 97, "on_the_dopant_percent": 2.3}, "valence_edge": {"shift_eV": -0.056, "weight_kept_percent": 95, "on_the_dopant_percent": 0.4}, "free_electrons": {"with_the_dopant": {"fermi_level_above_the_conduction_edge_eV": 1.287, "fermi_level_above_the_valence_edge_eV": 4.123, "absorption_edge's_rise_eV": 1.326, "optical_mass_in_electron_masses": 0.449, "unscreened_plasma_energy_eV": 1.94}, "undoped_in_a_uniform_background": {"gap_change_eV": -0.045, "fermi_level_above_the_conduction_edge_eV": 1.334, "absorption_edge's_rise_eV": 1.478, "optical_mass_in_electron_masses": 0.443, "unscreened_plasma_energy_eV": 1.95}, "undoped_with_rigid_bands": {"fermi_level_above_the_conduction_edge_eV": 1.325, "absorption_edge's_rise_eV": 1.514, "optical_mass_in_electron_masses": 0.444, "optical_mass_by_axis": {"across c": 0.465, "along c": 0.409}, "unscreened_plasma_energy_eV": 1.95, "states_at_the_fermi_level_per_eV_cm3": 2e+21}}, "band_at_the_fermi_surface": {"slope_over_the_undoped_band's": 0.99, "with_only_the_seven_nearest_put_down_to_the_array": 0.98, "with_the_array's_own_slowing": 0.92, "weight_kept_percent": 88, "on_the_dopant_percent": 3.9, "mostly_in_its_shell": "s", "on_the_replaced_atom_when_undoped_percent": 1.8}, "scattering_potential_for_electrons_eV_ang3": 120.0}, "LAK, a meta-GGA made for gaps and bonding": {"k_mesh": "4×4×4, shifted off Γ", "spin": "It was run without spin.", "outcome": "Each dopant gives 1 free electron to the host's conduction band, or 1.2×10²¹ cm⁻³.", "undoped_gap_eV": 2.704, "gap_change_eV": -0.143, "conduction_edge": {"shift_eV": -0.196, "weight_kept_percent": 96, "on_the_dopant_percent": 2.3}, "valence_edge": {"shift_eV": -0.053, "weight_kept_percent": 95, "on_the_dopant_percent": 0.4}, "free_electrons": {"with_the_dopant": {"fermi_level_above_the_conduction_edge_eV": 1.253, "fermi_level_above_the_valence_edge_eV": 3.814, "absorption_edge's_rise_eV": 1.294, "optical_mass_in_electron_masses": 0.466, "unscreened_plasma_energy_eV": 1.9}, "undoped_in_a_uniform_background": {"gap_change_eV": -0.022, "fermi_level_above_the_conduction_edge_eV": 1.304, "absorption_edge's_rise_eV": 1.466, "optical_mass_in_electron_masses": 0.459, "unscreened_plasma_energy_eV": 1.91}, "undoped_with_rigid_bands": {"fermi_level_above_the_conduction_edge_eV": 1.299, "absorption_edge's_rise_eV": 1.483, "optical_mass_in_electron_masses": 0.46, "optical_mass_by_axis": {"across c": 0.478, "along c": 0.427}, "unscreened_plasma_energy_eV": 1.91, "states_at_the_fermi_level_per_eV_cm3": 2e+21}}, "band_at_the_fermi_surface": {"slope_over_the_undoped_band's": 0.99, "with_only_the_seven_nearest_put_down_to_the_array": 0.97, "with_the_array's_own_slowing": 0.9, "weight_kept_percent": 86, "on_the_dopant_percent": 4.1, "mostly_in_its_shell": "s", "on_the_replaced_atom_when_undoped_percent": 1.7}, "scattering_potential_for_electrons_eV_ang3": 130.0}, "agreement": "The methods agree on the number of free carriers. At the undoped lattice the gap narrows in HSE06, r²SCAN, TASK and LAK. Against the rigid bands', the optical mass changes by no more than 8% in HSE06, r²SCAN, TASK and LAK."}, "run_times": ["PBEsol relaxation of a doped cell in VASP, 6 runs (72 atoms): 216 to 376 s each on 8 vCPUs (AMD EPYC, Intel Xeon).", "r²SCAN relaxation of a doped cell in VASP, 3 runs (72 atoms): 370 to 8,642 s each on 32 vCPUs (AMD EPYC).", "r²SCAN bands of the doped cell in VASP (72 atoms): 704 s on 32 vCPUs (AMD EPYC).", "r²SCAN stress of the doped cell in VASP (72 atoms): 1,615 s on 16 vCPUs (AMD EPYC).", "r²SCAN stress of the undoped cell in VASP (72 atoms): 1,256 s on 16 vCPUs (AMD EPYC).", "r²SCAN bands of the undoped cell in VASP (72 atoms): 495 s on 32 vCPUs (AMD EPYC).", "r²SCAN bands of the undoped cell with carriers in a uniform background in VASP (72 atoms): 407 s on 32 vCPUs (Intel Xeon).", "TASK bands of the doped cell in VASP (72 atoms): 910 s on 32 vCPUs (AMD EPYC).", "TASK bands of the undoped cell in VASP (72 atoms): 586 s on 32 vCPUs (AMD EPYC).", "TASK bands of the undoped cell with carriers in a uniform background in VASP (72 atoms): 697 s on 32 vCPUs (AMD EPYC).", "LAK bands of the doped cell in VASP (72 atoms): 581 s on 32 vCPUs (AMD EPYC).", "LAK bands of the undoped cell in VASP (72 atoms): 437 s on 32 vCPUs (AMD EPYC).", "LAK bands of the undoped cell with carriers in a uniform background in VASP (72 atoms): 468 s on 32 vCPUs (AMD EPYC).", "HSE06 bands of the doped cell in VASP (72 atoms): 5,019 s on 32 vCPUs (AMD EPYC).", "HSE06 bands of the undoped cell in VASP (72 atoms): 3,300 s on 32 vCPUs (AMD EPYC).", "HSE06 bands of the undoped cell with carriers in a uniform background in VASP (72 atoms): 4,248 s on 32 vCPUs (AMD EPYC)."]}